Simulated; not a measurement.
{"step": "RhCl(CO)* → RhCl* + CO*", "covered_by": "CO*, 6 in the cell, or 6.0 a nm²", "face": "Rh(111)", "about": "Part of a network of reactions for the thermal atomic layer deposition of Rh on itself. The slab was cut from the crystal at rev-vdW-DF2's lattice (a = 3.811 Å), and is 6.6 Å thick, with its lowest 50% of atoms held. In rev-vdW-DF2's tests of this slab with Cl, CO and an adatom, a finer k-mesh than the energies' moved an energy of adsorption by up to 0.01 eV (0.6%), a wider cell (where the site was the same) by 0.04 eV (2.1%), and more held layers by 0.06 eV (3.0%), where the percentages are of those energies' mean size. The clean slab has no moment in rev-vdW-DF2, but r²SCAN+rVV10 has a magnetic state that is 3 meV an atom lower, which isn't used.", "method": "Plane-wave PAW DFT in our DFT code. rev-vdW-DF2 made the structures and vibrations, from starts that learned potentials proposed, and r²SCAN+rVV10, optB88-vdW and RPBE are single points on those structures. optB88-vdW is close kin to rev-vdW-DF2, so their agreement shows little. RPBE has no dispersion, so it binds large fragments too weakly, to the slab and to each other. A star marks what is adsorbed. Energies are electronic, with no zero-point energy unless they say so. PET-MAD ran with D3 dispersion. The slab is Rh64, with its lowest 32 atoms held, in a cell of 1.01 nm² by 22.5 Å, with a dipole correction. Its k-mesh is 2×2 shifted for structures and 3×3 shifted for energies, which are extrapolated from a Gaussian smearing of 0.2 eV. Each energy had a search for lower electronic states. rev-vdW-DF2's also tested for a magnet, and the other methods have spin only where it found one. In a bond or a structure the slab's atoms are marked (s) and the layer's (l), and z is from the slab's highest atom under the layer alone. Atoms count as bonded within 1.22 times the sum of their covalent radii plus 0.1 Å, and hollows of different stacking aren't told apart. Wavenumbers are with the slab held still, so by the reduced mass the stretch of a bond to one of its atoms is too low, by up to about half where that atom is much the lighter. The layer is held still too, so the stretch of a heavy atom's bond to one of its light atoms can be several times too low. The layer's copies are spectators, and whatever the equation names is added to them. Every structure has that same count, which stay whole on the slab but are arranged anew, and its energy is taken against the layer alone, as its own search arranged it, which needn't be the lowest way. What is added can squeeze the spectators into the rest of a small cell, which can cost more than on a wide face at this coverage. Only a metal atom that is added, bare or in a complex, may bond to spectators, and not if one of its ligands is their like. Any other bond to one counts as another species, and so as another step. Whether such a layer would form, or last at a process's temperature, isn't tested here. Each reactant and product is at its lowest found, in a cell of its own with the whole layer.", "the_layer_alone_in_rev-vdW-DF2": {"copies_by_their_bonds": {"C to 3 Rh": 6}}, "search": "The learned potential PET-MAD began 18 scans and 40 guesses with the bonds half made, tried tops in 112 further arrangements of the spectators, and refined the lowest. DFT tried 3 of its lowest paths, and a lower one may exist. Moves between sites, of the spectators too, are taken to be faster than the step.", "known_errors": ["Against 15 barriers of small molecules on Ru, Rh, Ir and NiAl, derived from measurements (three are those of functionals that match molecular beams, one of them RPBE), the mean absolute error was 0.41 eV (46% of the mean size) in rev-vdW-DF2, 0.50 (55%) in r²SCAN+rVV10, 0.35 (39%) in optB88-vdW and 0.16 (18%) in RPBE. On average rev-vdW-DF2 put the 7 from the gas 0.56 eV (77%) too low, the 5 splittings on the surface 0.29 eV (31%) too low and the 3 recombinations 0.28 eV (22%) too high. In rev-vdW-DF2, 29 differences between them of over 0.2 eV (0.87 on average) were 58% off, and 86% had the right sign. So rev-vdW-DF2 missed our pass mark (0.2 eV and 25%, with differences under 50% off and 85% right in sign). RPBE met it. Trends between faces are barely tested. No measured case had a halogen, a precursor or a large ligand, or was on Mo or a silicide.", "In all 26 whole reactions that were checked against tabulated enthalpies (of metal halides, carbonyls and RuO₄), all four methods put the way from the gaseous precursor to the film too far uphill, by a mean 1.6 to 1.9 eV a molecule (47% to 57% of the mean size). Their spread doesn't show this error, and how it's shared among the steps is unknown.", "That check is of clean faces. Among spectators only two values were checked, water's binding among O on Ru and CO's barrier to burning among O on Rh (with 0.44 of a layer, against the measured 0.5), and the mean absolute error was 0.18 eV (20% of the mean size) in rev-vdW-DF2, 0.33 (37%) in r²SCAN+rVV10, 0.18 (21%) in optB88-vdW and 0.27 (30%) in RPBE. These are too few for a pass.", "A lower arrangement may exist. A fragment that is no step's reactant has seldom had such a start.", "Of 161 random states and tops on covered faces, a search twice as long from another seed found one lower by over 0.1 eV for 29 (18%), by 1.12 eV at most, and only a higher one for 25. It found one for 1 of the 2 that had none.", "In 14 random cases with no spin in the narrower cells, VASP's r²SCAN+rVV10 gave the saddles' heights over their two ends within 0.008 eV of this program's on average (1.0% of their mean size), and 0.04 eV at worst."], "outcome": "On the lowest proposed path DFT couldn't converge this step's saddle, so the barrier is only an estimate, which may be too high or too low. The top is no stationary point: DFT relaxed it with its reacting coordinates held where PET-MAD's path was highest, and with springs on any other bond within the adsorbate that was about to part. ", "top_above_the_reactants_eV": {"clean": {"rev-vdW-DF2": 0.49, "r²SCAN+rVV10": 0.51, "optB88-vdW": 0.53, "RPBE": 0.63}}, "in_rev-vdW-DF2": {"apart": {"RhCl(CO)*": "Rh to 3 Rh; C to 1 Rh; Cl to 1 Rh", "CO*": "C to 1 Rh"}, "at_the_top": {"bonds_to_the_slab_Å": {"Rh1–Rh(s)": [2.43, 2.54, 2.77], "C2–Rh(s)": [1.91, 2.39], "Cl4–Rh(s)": [2.4]}, "own_bonds_Å": {"C2–O3": 1.17, "Rh1–Cl4": 2.28}, "bader_charge_e": -0.21, "bader_charges_e": {"Rh1": 0.31, "C2": 0.85, "O3": -1.06, "Cl4": -0.32}, "work_function_eV": {"the_layer_alone": 6.9, "with_it": 6.38}, "wavenumbers_cm-1": "206i 65 72 85 100 172 194 197 287 346 409 1890", "to_the_nearest_spectators_Å": ["C2–C(l) 3.19", "Rh1–C(l) 3.27", "Rh1–C(l) 3.55"], "structure_Å": "Rh1 0.00 0.00 1.93; C2 -2.36 1.67 1.67; O3 -2.56 1.85 2.80; Cl4 2.01 -1.01 2.27; Rh(s) -0.50 -1.51 -0.06; Rh(s) -1.83 0.85 0.03; Rh(s) 0.86 0.85 -0.19; Rh(s) -3.15 3.18 -0.02; Rh(s) 2.21 -1.45 -0.09; C(l) -3.22 4.74 1.42; C(l) -0.52 -3.18 1.34; C(l) -3.26 -1.41 1.85"}}, "notes": ["RhCl* is bonded to a spectator, which the reactant and the top weren't allowed to be. So the two sides aren't alike, and no energy or rate is taken from the products."], "run_times": ["a search for a fragment's layers with the learned potential PET-MAD (104 atoms): 1,546 s on 16 vCPUs (AMD EPYC).", "anneals by molecular dynamics, and relaxations with a learned potential, and not DFT (76 atoms): 81 s on one shared H100.", "relaxations with a learned potential, and not DFT (76 atoms): 2 s on one shared H100.", "rev-vdW-DF2 relaxation of a slab in our DFT code, 4 runs (76 atoms): 43 to 188 s each on 16 vCPUs (AMD EPYC).", "rev-vdW-DF2 single point on a slab in our DFT code, with a search for lower electronic states, 4 runs (76 to 80 atoms): 33 to 893 s each on 16 vCPUs (AMD EPYC, Intel Xeon).", "a search for a fragment's poses with the learned potential PET-MAD (68 atoms): 409 s on 16 vCPUs (AMD EPYC).", "a search for a step's saddles with the learned potential PET-MAD, 2 runs (68 to 80 atoms): 589 to 2,324 s each on 16 vCPUs (AMD EPYC, Intel Xeon).", "a search for a fragment's poses among spectators with the learned potential PET-MAD (80 atoms): 217 s on 16 vCPUs (Intel Xeon).", "rev-vdW-DF2 search for a saddle and its ends in our DFT code, with the learned potential PET-MAD choosing the steps (80 atoms): 2,231 s on 16 vCPUs (AMD EPYC).", "r²SCAN+rVV10 single point on a slab in our DFT code, with a search for lower electronic states, 2 runs (76 to 80 atoms): 191 to 281 s each on 16 vCPUs (AMD EPYC, Intel Xeon).", "optB88-vdW single point on a slab in our DFT code, with a search for lower electronic states, 2 runs (76 to 80 atoms): 56 to 163 s each on 16 vCPUs (AMD EPYC, Intel Xeon).", "RPBE single point on a slab in our DFT code, with a search for lower electronic states, 2 runs (76 to 80 atoms): 45 to 137 s each on 16 vCPUs (AMD EPYC, Intel Xeon).", "rev-vdW-DF2 force constants of an adsorbate by finite differences in our DFT code (80 atoms): 465 s on 16 vCPUs (Intel Xeon)."]}